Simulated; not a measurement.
{"formula": "KNaMnO2", "space_group": "Cccm", "property": "relaxed structure and formation energy", "method": {"name": "r²SCAN+U (U = 1.7 eV on Mn)", "program": "dft", "known_error": "On oxides and halides with a U in our tests, it missed measured formation enthalpies by 0.03 eV per atom and volumes by 1% on average. Its competing phases and elements may have used any of our builds. Put on one zero, their energies agreed within 0.13 meV per atom in nine of ten, but about one magnetic run in fifty ended in another state."}, "notes": ["A learned potential took the relaxation's first steps, and DFT finished it. No distortion of lower symmetry was looked for, except any that an order of spins or orbitals brings, so the crystal may be unstable against one.", "The hull is built from a list of measured and predicted phases of these elements, in the same method. Most of those were relaxed by a learned potential and then loosely by DFT, which in a few left the potential's cell as it was.", "The energies of the metals with a U, and of O₂, F₂ and Cl₂, each have a shift that is fitted to measured formation enthalpies.", "A label such as K1 counts that element's sites, in the structure's order.", "The formation energy is relative to bcc K, bcc Na, Mn's fitted energy and O₂'s fitted energy.", "Our list of phases has no other structure of this formula, so none was compared.", "In our tests on oxides of divalent Mn or Ni, the gap in r²SCAN with a U was mostly too narrow, by up to 1.8 eV.", "r²SCAN+U can choose the wrong magnetic order, or give one to a crystal that really has none."], "values": {"formation_energy_eV_per_atom": -1.677, "energy_above_hull_meV_per_atom": 0, "band_gap_eV": 1.85, "gap_is_direct": false, "least_direct_gap_eV": 1.89, "density_g_per_cm3": 3.2, "volume_Å3_per_atom": 15.49, "magnetic_order": "antiferromagnetic", "kind_of_order_is_decided_in_this_method": true, "net_moment_μB_per_formula_unit": 0.0, "dimensions_of_bonding": 3, "is_polar": false, "nearest_neighbours_Å": {"Mn–O": 2.03, "Na–O": 2.26, "K–O": 2.81}, "neighbours": {"K1": "6 O (4 at 2.81 and 2 at 2.90 Å)", "K2": "6 O (4 at 2.94 and 2 at 3.23 Å) and 4 Na at 3.11 Å [KO₆ octahedron, angles 72 to 108°; 4 more O at 3.82 Å]", "Na": "4 O (2 at 2.26 and 2 at 2.35 Å) [NaO₄, with angles of 91, 108, 116 and 127°]", "Mn": "4 O (2 at 2.03, 1 at 2.05 and 1 at 2.13 Å) and 1 Mn at 2.67 Å [MnO₄ tetrahedron, angles 101 to 117°]", "O1": "2 Mn at 2.03 Å (161° apart), 2 Na at 2.35 Å and 3 K (1 at 2.90 and 2 at 2.94 Å)", "O2": "2 Mn at 2.05 and 2.13 Å, 2 Na at 2.26 Å and 3 K (2 at 2.81 and 1 at 3.23 Å)"}, "shortest_distances_of_other_pairs_Å": {"Na–Na": 2.77, "Na–Mn": 2.85, "K–Mn": 3.26, "K–K": 3.47}, "lowest_mixture_of_other_formulas": [{"formula": "K2Mn2O3", "space_group": "P2_1/c", "share_of_atoms": 0.567, "formation_energy_eV_per_atom": -1.762, "structure_is_from": "the Materials Project"}, {"formula": "Na14Mn2O9", "space_group": "P-3", "share_of_atoms": 0.357, "formation_energy_eV_per_atom": -1.527}, {"formula": "K3MnO3", "space_group": "P2_1/c", "share_of_atoms": 0.067, "formation_energy_eV_per_atom": -1.712, "structure_is_from": "the Materials Project"}, {"formula": "K", "share_of_atoms": 0.009}], "energy_above_that_mixture_meV_per_atom": -19}, "structure": {"cell": {"a": 9.294, "b": 9.605, "c": 6.939}, "sites": [["K", "4a", 0, 0, 0.25], ["K", "4e", 0.25, 0.25, 0], ["Na", "8g", 0.3512, 0, 0.25], ["Mn", "8l", 0.1076, 0.7323, 0], ["O", "8h", 0, 0.3019, 0.25], ["O", "8l", 0.2216, 0.9152, 0]], "relaxed_in": "r²SCAN+U (U = 1.7 eV on Mn)", "before_relaxation": {"source": "a calculated one from the Materials Project", "space_group": "Cccm", "cell": {"a": 9.452, "b": 9.812, "c": 7.056}, "sites": [["K", "4a", 0, 0, 0.25], ["K", "4e", 0.25, 0.25, 0], ["Na", "8g", 0.3503, 0, 0.25], ["Mn", "8l", 0.1073, 0.7319, 0], ["O", "8h", 0, 0.3029, 0.25], ["O", "8l", 0.2215, 0.9142, 0]]}}, "notes_on_the_results": {"notes": ["Through its 4 O, Na shares edges with 1 Na and 2 Mn, and corners with 2 Na (Na–O–Na 100°) and 4 Mn. Through its 4 O, Mn shares edges with 2 Na and 1 Mn, and corners with 4 Na and 2 Mn (Mn–O–Mn 161°). That count leaves out K.", "The relaxed crystal is itself among the listed phases, one from the Materials Project, and the Materials Project or the COD lists a sample in its space group.", "Occupations of the d shells' natural orbitals, out of 1 for each spin, with U = 1.7 eV on Mn: Mn, majority 1.00, 0.99, 0.98 × 2, 0.97 and minority 0.10, 0.09 × 2, 0.07, 0.06.", "The band gap is indirect, from a point near k = (0, 1, 0.22) to Γ. The least direct gap lies at Γ. Here k is in the reciprocal axes of the conventional cell."]}, "run_times": {"relaxation_and_ground_state": ["r²SCAN+U single point, 5 runs (20 atoms, spin-polarised): from 19 s (32 k-points) to 29 s (54 k-points, light settings) on 4 vCPUs (AMD EPYC), summing to 2.0 min.", "r²SCAN+U single point, 13 runs (spin-polarised): from 10 s (20 atoms, 54 k-points, light settings) to 26 s (40 atoms, 3×3×3 k-mesh, light settings) on 16 vCPUs, summing to 3.8 min.", "r²SCAN+U relaxation, 2 runs (20 atoms, spin-polarised, 6 steps): 20 s (32 k-points) and 21 s (54 k-points) on 16 vCPUs (AMD EPYC).", "r²SCAN+U single point with band energies, 2 runs (20 atoms, 128 k-points, spin-polarised): 27 s (bands at 11 k-points) and 66 s (bands at 56 k-points) on 16 vCPUs.", "Together these used 1.7 vCPU-hours."]}}